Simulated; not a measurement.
{"formula": "ScPt2Si3", "space_group": "C2/m", "property": "optical response and colour of a metal", "method": {"name": "r²SCAN", "program": "dft", "known_error": "In our tests on 21 metals, its reflectance near 633 nm missed the measured one by 4 percentage points in the median, but by 19 to 28 in copper, TiN and AuAl₂, and in an earlier test by 38 in VN."}, "notes": ["The spectrum is that of independent particles, without local fields or spin–orbit coupling. The free electrons' damping isn't calculated, but taken as 0.1 eV. The transitions between bands are smeared by 0.1 eV, and their lifetimes, which would smooth peaks and dips, are left out.", "A reflectance is a flat surface's at normal incidence, and the colour is that of its mirror reflection in daylight. They and ε are means over polarisations. The film is free-standing and has that mean ε, and the sunlight is AM1.5G. The sphere is far smaller than the wavelength, and a value for a range is a mean over photon energy.", "The lowest plasmon is taken as the first energy at which ε₁ rises through zero with an ε₂ under 2, or under 5 if that zero is sharp. The strongest peak of energy loss can lie far higher. Over 8 eV ε₁ often grazes zero, so the plasmon can be many eV wide, and another zero could have counted. Its energy hasn't been tested against measurement."], "caution": "The crystal's structure or ground state is in some doubt; see the notes after the results.", "values": {"unscreened_plasma_energy_of_free_electrons_eV": 3.63, "least_unscreened_plasma_energy_over_polarisations_eV": 2.27, "polarisation_of_plasmon_and_onset": "in the direction in which the crystal conducts best", "lowest_plasmon_eV": 19.54, "interband_onset_eV": null, "reflectance_percent": {"450 nm": 49, "550 nm": 49, "633 nm": 50, "650 nm": 51}, "permittivity_at_633_nm": {"ε1": 6.1, "ε2": 20}, "interband_ε2": {"0.5 eV": 34, "0.75 eV": 25, "1 eV": 18, "1.25 eV": 22, "1.5 eV": 26, "2 eV": 19, "3 eV": 18, "5 eV": 9.0}, "colour_CIELAB": {"L*": 75, "a*": 1, "b*": 0, "C*": 1}, "sunlight_absorbed_by_an_opaque_piece_percent": 47, "daylight_through_a_10_nm_film_percent": 23, "width_of_hyperbolic_range_eV": 0.0, "absorption_of_a_small_sphere_in_water_um2_per_um3": {"400 to 700 nm": 12, "700 to 1350 nm": 4.5}, "mean_interband_ε2_from_800_to_2500_nm": 23}, "structure": {"cell": {"a": 15.241, "b": 3.903, "c": 7.2, "beta": 116.8}, "sites": [["Sc", "4i", 0.1212, 0, 0.1506], ["Pt", "4i", 0.216, 0, 0.7087], ["Pt", "4i", 0.4905, 0, 0.1814], ["Si", "4i", 0.0452, 0, 0.6773], ["Si", "4i", 0.3186, 0, 0.1057], ["Si", "4i", 0.336, 0, 0.5418]], "relaxed_in": "r²SCAN", "starting_structure": "a calculated one from the Alexandria database"}, "ground_state": {"method": "r²SCAN", "program": "dft", "energy_above_hull_meV_per_atom": 83, "magnetic_order": "none"}, "notes_on_the_results": {"notes": ["The free electrons' plasma energy is 3.63 eV (4.7 along b, 3.5 at 8° from a and 2.3 nearly perpendicular to the ab plane). The plasmon is given for light polarised in the direction in which the crystal conducts best. That polarisation's ε₁ first rises through zero at 1.19 eV, but with an ε₂ of 21 that is too damped to count as a plasmon. The lowest zero that is sharp, or has little loss, is the plasmon at 19.54 eV.", "Up to 8 eV, the mean ε₂ of the transitions between bands has a local peak of 26 at 1.5 eV. For light polarised in the direction in which the crystal conducts best, the ε₂ of the transitions between bands is already over 1 at 0.3 eV, the lowest energy that is looked at, so no onset is given. A clear window, in which it stays under 1 just above the plasmon, is looked for only where the plasmon lies under 5 eV.", "At 633 nm, depending on the polarisation, the reflectance runs from 49 to 53%, a contrast of 4 points.", "The absorption of a small sphere of it in water has no strong, clear peak between 0.5 and 5 eV, but rises to 55 μm² per μm³ by 5 eV. The sphere's plasmon needs ε₁ near −3.5 and a small ε₂.", "From 5.27 eV to 6.87 eV, ε₁ is negative for one polarisation and positive for another, and that is the widest of several such stretches. But to count as hyperbolic it has to be larger in size than ε₂ in both, and no such range is 0.05 eV wide. Within that stretch it comes nearest at 5.41 eV, where ε is −1.1 + 8.3i nearly perpendicular to the bc plane and 1.0 + 7.7i at 8° from c.", "The remaining notes are on the crystal's structure and ground state.", "Another structure of this formula, one built by analogy in space group I4/mmm, lies 32 meV per atom below the crystal."]}, "run_times": {"this_property": ["r²SCAN single point with independent-particle optics (12 atoms, 384 k-points, 148 bands, k·p interpolation between the k-points): 36 s on 16 vCPUs (AMD EPYC)."]}}